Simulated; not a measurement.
{"formula": "Y3Zn2Ga", "space_group": "P4/mmm", "property": "optical response and colour of a metal", "method": {"name": "r²SCAN", "program": "dft", "known_error": "In our tests on 21 metals, its reflectance near 633 nm missed the measured one by 4 percentage points in the median, but by 19 to 28 in copper, TiN and AuAl₂, and in an earlier test by 38 in VN."}, "notes": ["The spectrum is that of independent particles, without local fields or spin–orbit coupling. The free electrons' damping isn't calculated, but taken as 0.1 eV. The transitions between bands are smeared by 0.1 eV, and their lifetimes, which would smooth peaks and dips, are left out.", "A reflectance is a flat surface's at normal incidence, and the colour is that of its mirror reflection in daylight. They and ε are means over polarisations. The film is free-standing and has that mean ε, and the sunlight is AM1.5G. The sphere is far smaller than the wavelength, and a value for a range is a mean over photon energy. The dip is the lowest clear local minimum from 390 to 750 nm, and its place is only rough.", "The lowest plasmon is taken as the first energy at which ε₁ rises through zero with an ε₂ under 2, or under 5 if that zero is sharp. The strongest peak of energy loss can lie far higher. Over 8 eV ε₁ often grazes zero, so the plasmon can be many eV wide, and another zero could have counted. Its energy hasn't been tested against measurement."], "caution": "The crystal's structure or ground state is in some doubt; see the notes after the results.", "structure": {"cell": {"a": 3.562, "c": 10.732}, "sites": [["Y", "1a", 0, 0, 0], ["Y", "2g", 0, 0, 0.3319], ["Zn", "2h", 0.5, 0.5, 0.1633], ["Ga", "1d", 0.5, 0.5, 0.5]], "relaxed_in": "r²SCAN", "starting_structure": "a calculated one from the Alexandria database"}, "values": {"unscreened_plasma_energy_of_free_electrons_eV": 3.8, "least_unscreened_plasma_energy_over_polarisations_eV": 3.62, "polarisation_of_plasmon_and_onset": "none, as they are those of the mean ε", "lowest_plasmon_eV": 13.16, "interband_onset_eV": null, "reflectance_percent": {"450 nm": 54, "550 nm": 53, "633 nm": 53, "650 nm": 54}, "permittivity_at_633_nm": {"ε1": 1.1, "ε2": 20}, "dip_in_reflectance": {"wavelength_nm": 480, "reflectance_percent": 52}, "interband_ε2": {"0.5 eV": 14, "0.75 eV": 7.4, "1 eV": 14, "1.25 eV": 24, "1.5 eV": 30, "2 eV": 20, "3 eV": 15, "5 eV": 5.1}, "colour_CIELAB": {"L*": 78, "a*": 0, "b*": 0, "C*": 0}, "sunlight_absorbed_by_an_opaque_piece_percent": 46, "daylight_through_a_10_nm_film_percent": 23, "width_of_hyperbolic_range_eV": 0.0, "absorption_of_a_small_sphere_in_water_um2_per_um3": {"400 to 700 nm": 14, "700 to 1350 nm": 4.3}, "mean_interband_ε2_from_800_to_2500_nm": 17}, "ground_state": {"method": "r²SCAN", "program": "dft", "energy_above_hull_meV_per_atom": 32, "magnetic_order": "none"}, "notes_on_the_results": {"notes": ["The free electrons' plasma energy is 3.80 eV (3.9 across c and 3.6 along c). The mean ε₁ first rises through zero at 0.79 eV, but with an ε₂ of 11 that is too damped to count as a plasmon. The lowest zero that is sharp, or has little loss, is the plasmon at 13.16 eV.", "Up to 8 eV, the mean ε₂ of the transitions between bands has local peaks of 30 at 1.5 eV and 6.2 at 6.2 eV. It is already over 1 at 0.3 eV, the lowest energy that is looked at, so no onset is given. A clear window, in which it stays under 1 just above the plasmon, is looked for only where the plasmon lies under 5 eV.", "Between 0.5 and 5 eV, a small sphere of it in water absorbs with its most prominent peak at 0.76 eV, where its cross-section for each volume is 7.5 μm² per μm³ and ε is −1.5 + 9.1i for the polarisation that absorbs most. By 5 eV that cross-section has risen further, to 99. The sphere's plasmon needs ε₁ near −3.5 and a small ε₂.", "From 2.16 eV to 2.53 eV, ε₁ is negative for one polarisation and positive for another, and that is the widest of several such stretches. But to count as hyperbolic it has to be larger in size than ε₂ in both, and no such range is 0.05 eV wide. Within that stretch it comes nearest at 2.35 eV, where ε is −0.96 + 19i across c and 1.0 + 20i along c.", "The remaining notes are on the crystal's structure and ground state.", "Another structure of this formula, one from Alexandria in space group P-3m1, lies 11 meV per atom below the crystal."]}, "run_times": {"this_property": ["r²SCAN single point with independent-particle optics (6 atoms, 432 k-points, 91 bands, k·p interpolation between the k-points): 39 s on 4 vCPUs (AMD EPYC)."]}}